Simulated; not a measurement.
{"formula": "NdOs4B4", "space_group": "P4_2/n", "property": "Mössbauer parameters", "of": {"nucleus": "189Os"}, "method": {"name": "r²SCAN", "program": "our DFT code", "known_error": "These runs use's own PAW data, which differ from the ground state's."}, "notes": ["The parameters are for atoms at rest. Velocities are for the γ ray of 36.2 keV. The coupling is eQVzz, for the ground level's tabulated quadrupole moment Q of +860 mb (Stone, IAEA, INDC(NDS)-0833, 2021).", "The isomer shift is against a source of ¹⁸⁹Ir, from the density at the nucleus by a straight line that is fitted to the measured shifts of 5 sites. So few sites, none of them in an alloy, make the known error itself unsure, and three of them are complex ions, which we calculated in salts of our own choice. We haven't compared this nucleus's calculated couplings with measured ones. Any hyperfine field from the 4f moments of Nd is left out.", "Spin–orbit coupling is left out, which can move the gradients at and beside Os. In our tests it moved some heavy elements' by next to nothing, and Bi's in Bi₂Se₃ by over half.", "The remaining notes are on the crystal's structure and ground state.", "Nd is calculated as trivalent, with its 4f electrons held in the core, so their moment and levels are left out. Its PAW file is pslibrary's, regenerated with an added f projector that was set by agreement with VASP.", "The ground state's values with spin–orbit coupling are our DFT code's without it, plus the changes that VASP finds in r²SCAN, since our DFT code can't add it with our PAW files that hold 4f electrons in the core."], "values": {"sites": {"Os": {"isomer_shift_mm_per_s": -0.15, "quadrupole_coupling_mm_per_s": 12.96, "Vzz_1e21_V_per_m2": 18.2, "asymmetry": 0.64, "Vzz_axis": "at right angles to c"}}}, "structure": {"origin_choice": 2, "cell": {"a": 7.593, "c": 3.988}, "sites": [["Nd", "2a", 0.25, 0.25, 0.25], ["Os", "8g", 0.1043, 0.6439, 0.1387], ["B", "8g", 0.0313, 0.9143, 0.1401]], "relaxed_in": "r²SCAN", "starting_structure": "a measured one from the Crystallography Open Database"}, "ground_state": {"method": "r²SCAN", "program": "our DFT code", "energy_above_hull_meV_per_atom": 0, "magnetic_order_without_4f_moments": "none"}, "notes_on_the_results": {"notes": ["By Löwdin's projections in our DFT code, Os's d orbitals hold 6.87 electrons, and dxy + dx²−y² − (dxz + dyz)/2 − dz² is −0.18, with z along the axis of Vzz. These counts move charge from anions to cations, so they compare only between sites with like neighbours, and to about 0.03 electron. A positive imbalance makes Vzz more positive, but uneven p orbitals, which aren't counted, often outweigh it."]}, "run_times": {"this_property": ["Our DFT code, r²SCAN single point with electric field gradients (18 atoms, 792 k-points): 68 s on 4 vCPUs (Intel Xeon).", "Our DFT code, r²SCAN single point with electric field gradients on a coarser k-mesh as a check (18 atoms, 400 k-points): 17 s on 4 vCPUs (AMD EPYC).", "Our DFT code, r²SCAN single point (18 atoms, 400 k-points): 9 s on 16 vCPUs (AMD EPYC).", "Together these used 8.1 vCPU-minutes."]}}